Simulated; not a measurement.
{"formula": "Pt2Sn3", "space_group": "P6_3/mmc", "property": "vacancy", "of": {"defect": "Sn vacancy", "site": ["Sn", "4f", "1/3", "2/3", 0.5714], "charge": 0}, "method": {"name": "r²SCAN supercell, relaxed in a fixed cell", "program": "dft", "known_error": "In 25 pure metals the vacancy's energy was 0.3 eV from the measured one on average and up to 1.1 eV off; no alloy or metallic compound was checked, and of magnetic compounds only two oxides, whose O vacancies were 0.3 and 0.9 eV too high."}, "notes": ["It is in a supercell of 70 atoms that repeats every 11.6 Å.", "In the compound the chemical potential of Sn is at most its element's, and wherever it is lower, the vacancy costs less by as much.", "An element's sites are numbered in the order in which the structure lists them.", "The values leave out spin–orbit coupling."], "structure": {"cell": {"a": 4.368, "c": 13.068}, "sites": [["Pt", "4f", "1/3", "2/3", 0.1428], ["Sn", "2b", 0, 0, 0.25], ["Sn", "4f", "1/3", "2/3", 0.5714]], "relaxed_in": "r²SCAN", "starting_structure": "a measured one from the Crystallography Open Database"}, "values": {"formation_energy_with_its_atom_put_in_its_element_eV": 1.15, "the_same_with_no_atom_moved_eV": 1.88, "element_as": "grey Sn (space group Fd-3m)", "change_of_net_moment_muB": 0.0}, "ground_state": {"method": "r²SCAN", "program": "dft", "energy_above_hull_meV_per_atom": 0, "magnetic_order": "none"}, "notes_on_the_results": {"notes": ["Of the sites that DFT relaxed, the cheapest is Sn2.", "Relaxing moves the nearest atoms: 4 Pt by 0.10 Å outwards on average; 3 Sn by 0.28 Å inwards on average.", "A learned potential (PET-OMat) gave DFT its first guesses, and found no other low minimum by pushing the atoms around this vacancy. Also relaxed: Sn1, 0.60 eV higher (its largest move is Sn's 0.16 Å)."]}, "run_times": {"this_property": ["The learned potential PET-OMat, relaxations of a supercell with a vacancy (69 atoms, 2 defect positions): 40 s on 16 vCPUs (Intel Xeon).", "r²SCAN relaxation in a fixed cell, 3 runs (18 k-points): from 5.6 min (69 atoms, 4 steps) to 11 min (70 atoms, 4 steps) on 16 vCPUs, summing to 23 min.", "r²SCAN single point, 7 runs (69 atoms): from 55 s (18 k-points) to 5.5 min (5×5×5 k-mesh) on 16 vCPUs (AMD EPYC), summing to 27 min.", "r²SCAN single point, 2 runs (10 atoms): 6 s (126 k-points) and 18 s (875 k-points) on 4 vCPUs (AMD EPYC).", "Together these used 13 vCPU-hours.", "Its runs, timed or not, include those on the perfect crystal, but not any shared ones behind its element's energy."]}}